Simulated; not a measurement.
{"formula": "RbSc(SeO3)2", "space_group": "P6_3mc", "property": "relaxed structure and ground state", "method": {"name": "r²SCAN+rVV10", "program": "dft", "in_general": "The crystal is relaxed with density functional theory in a plane-wave PAW code, using r²SCAN+rVV10, with spin. That is r²SCAN, a meta-GGA functional, with the nonlocal rVV10 term for dispersion forces. DFT starts from a learned potential's guess (PET-MAD or PET-OMat) where that lies near the starting structure, and from the starting structure too where the guess goes far. A few collinear magnetic orders are tried wherever a moment survives, and the relaxation keeps the starting symmetry unless such an order lowers it. All this is at 0 K, for perfectly ordered crystals, without zero-point energy, spin–orbit coupling or a Hubbard U."}, "values": {"volume_Å3_per_atom": 16.17, "density_g_per_cm3": 3.95, "formation_energy_eV_per_atom": -1.932, "cohesive_energy_eV_per_atom": 4.69, "band_gap_eV": 4.66, "least_direct_gap_eV": 4.66, "magnetic_order": "none"}, "structure": {"cell": {"a": 5.615, "c": 11.841}, "sites": [["Rb", "2b", "1/3", "2/3", 0], ["Sc", "2b", "1/3", "2/3", 0.3129], ["Se", "2a", 0, 0, 0.3483], ["Se", "2b", "1/3", "2/3", 0.6512], ["O", "6c", 0.1557, 0.8443, 0.4153], ["O", "6c", 0.4902, 0.5098, 0.7134]], "relaxed_in": "r²SCAN+rVV10", "starting_structure": "a measured one from the Crystallography Open Database", "before_relaxation": {"space_group": "P6_3mc", "cell": {"a": 5.593, "c": 12.233}, "sites": [["Rb", "2b", "1/3", "2/3", 0], ["Sc", "2b", "1/3", "2/3", 0.31], ["Se", "2a", 0, 0, 0.346], ["Se", "2b", "1/3", "2/3", 0.6551], ["O", "6c", 0.1559, 0.8441, 0.4097], ["O", "6c", 0.4894, 0.5106, 0.7129]]}}, "measured": ["Measured at 298 K: a = 5.593 Å and c = 12.233 Å (Song and Ok, Inorganic Chemistry, 2015; COD 4342920). The relaxed volume is 2.4% smaller. In the measured cell, the relaxed fractional coordinates put every atom within 0.08 Å of its measured place."], "notes_on_the_results": {"notes": ["Relaxed RbSc(SeO₃)₂: space group P6_3mc, 20 atoms in the primitive cell, 16.17 Å³ per atom, 3.95 g/cm³", "Neighbours: Rb has 9 O (6 at 2.98 and 3 at 3.05 Å) [3 more O at 3.72 Å]. Sc has 6 O (3 at 2.08 and 3 at 2.11 Å) [ScO₆ octahedron]. Se1 has 3 O at 1.71 Å [SeO₃ trigonal pyramid]. Se2 has 3 O at 1.69 Å [SeO₃ trigonal pyramid]. O1 has 1 Se at 1.71 Å, 1 Sc at 2.11 Å (Se–O–Sc 117°) and 2 Rb at 2.98 Å. O2 has 1 Se at 1.69 Å, 1 Sc at 2.08 Å (Se–O–Sc 171°) and 1 Rb at 3.05 Å. The shortest Rb–Sc distance is 3.70 Å.", "Formation energy: −1.932 eV per atom, from bcc Rb (space group Im-3m), hcp Sc (space group P6_3/mmc, ferromagnetic in r²SCAN+rVV10, unlike the real metal; the moments lower it by about 40 meV per atom), trigonal Se (space group P3_121) and O₂ molecules.", "Magnetism: no moments survive from a start with parallel spins.", "Band gap (r²SCAN+rVV10): 4.66 eV, direct, at Γ. The valence bands are as high at a point near k = (0.08, 0, 0), to within 0.01 eV. Here k is in the reciprocal axes of the conventional cell."]}, "run_times": {"this_calculation": ["r²SCAN+rVV10 single point (20 atoms, 32 k-points, spin-polarised): 26 s on 4 vCPUs (Intel Xeon).", "r²SCAN+rVV10 single point (20 atoms, 196 k-points): 8 s on 16 vCPUs (AMD EPYC).", "r²SCAN+rVV10 relaxation (20 atoms, 32 k-points, 7 steps): 24 s on 4 vCPUs (Intel Xeon).", "r²SCAN+rVV10 single point with band energies (20 atoms, 32 k-points, bands at 36 k-points): 11 s on 16 vCPUs (AMD EPYC).", "r²SCAN+rVV10 single point with band energies (20 atoms, 32 k-points, bands at 13 k-points): 43 s on 4 vCPUs (Intel Xeon).", "Together these used 11 vCPU-minutes."]}}